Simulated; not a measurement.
{"material": "amorphous SiO₂/largely crystalline HfO₂ with an oxide layer of 75% V and 25% Ge", "family": "dipole layers between amorphous silica and largely crystalline hafnia", "design": {"dopant": "Ge", "codopant": "V", "share": 75}, "added_cations_1e14_per_cm2": {"Ge": 1.81, "V": 5.44}, "method": "Learned potentials made this structure. NEP89 quenched the two films, and PET-MAD relaxed them, and then, with every mass set to 25 u, melted the middle of the stack at 5000 K, held it at 3200 K for 4.5 ps, cooled it to 1400 K in 9 ps and then to 100 K, and relaxed it. r²SCAN at 500 eV (PAW, Γ point, dipole correction) then relaxed it for up to 12 steps, towards 0.12 eV/Å. Atoms tagged 0 stayed where the potentials put them, and those tagged 2 moved as one body. The undoped stacks' and crystalline oxides' values were calculated beforehand in the DFT code, with the same PAW files. A threshold shift is the vacuum step of a blank, which is the same stack with a layer of HfO₂, less this stack's.", "check_against_measurements": "This method missed its check: for six elements, differences between mean shifts were 0.32 V off, where 0.25 was allowed and predicting no change gives 0.44. That supports a large change's direction, and not its size. The other quantities are unchecked. No measured shift was compared for Ge. No measured shift was compared for V.", "limits": "There is no silicon channel, gate metal or fixed charge, and the layer was put at the interface by hand. The potentials have no explicit long-range electrostatics. PET-MAD's energies favour large dipoles more than r²SCAN's do, so it probably exaggerates differences between layers. The slab's free faces can set its gap. The melt's height is fixed by an assumed volume for each oxide, which the added thickness mostly repeats.", "note": "This is one small glass. Its step scatters from glass to glass by 0.6 to 1.2 V, depending on the layer, so only the mean of many is a prediction. A state's shares are as the DFT code divides it among the atoms, and another division would give other shares.", "zero_of_the_shifts": "The blank only adds HfO₂ to HfO₂, which should shift nothing, yet its vacuum step lies 0.26 ± 0.05 V from that of the stack with no layer, for an unknown cause. So the zero of these shifts is unsure by about that much, and those from the blank were mostly more negative than the measured ones.", "threshold_shift_of_all_cells_V": {"mean": -0.283, "standard_error": 0.065, "cells": 126, "mean_from_the_stack_with_no_layer": -0.012}, "r2SCAN": {"vacuum_step_hafnia_less_silica_eV": -0.947, "slab_gap_eV": 1.903, "highest_filled_state_shares": {"O": 0.96, "Si": 0.0, "Hf": 0.04, "V": 0.0, "Ge": 0.0}, "lowest_empty_state_shares": {"O": 0.26, "Si": 0.01, "Hf": 0.01, "V": 0.71, "Ge": 0.01}, "threshold_shift_V": -0.661, "largest_force_left_eV_per_angstrom": 0.109, "dopants": {"Ge": {"effective_coordination_number": 3.9, "oxygen_bond_angstrom": 1.756, "share_of_its_oxygens_on_Si": 0.25, "share_of_its_oxygens_on_Hf": 0.75}, "V": {"effective_coordination_number": 3.84, "oxygen_bond_angstrom": 1.72, "share_of_its_oxygens_on_Si": 0.39, "share_of_its_oxygens_on_Hf": 0.48}}, "Si_O_Si_bridges": 42, "oxygens_on_one_Si": 12, "O_O_bonds": 0}, "structure_from_the_learned_potentials": {"cell_angstrom": [10.5, 10.5, 30.0], "elements": "O O O Si O Si O Si O O O Si Si O Si O Si O O Si O O O Si Si O O O Si Si O Si O Si O Si O Si O Si O O Si O Si O O O O Si O O O O O O O O O O Si O Si O Si O O O O O Si O Hf Hf O Hf O O O O O O Hf O Hf Hf O Hf O Hf O O O O O Hf Hf Hf O O Hf O Hf O O O O Hf Hf O O O Hf O O O Hf O O Hf O O O Hf O O O O O O Hf O Hf O O O Hf O O Hf O O Hf O V V O O O O V O O V O O O O V O O O O O V O O O Ge Ge O", "tags": "111010011010001111101001000000111001010101100100101101010011110010001110222112122122121111221112111212121121212122121122212221212111212212121221111111111111111111111111111", "positions_angstrom": [[2.506, 5.999, 10.158], [1.909, 3.689, 11.003], [4.601, 0.506, 10.055], [3.048, 6.274, 8.669], [6.069, 8.36, 10.348], [3.704, 4.766, 6.204], [3.866, 1.414, 7.714], [6.304, 2.992, 13.294], [9.101, 9.326, 16.186], [5.513, 8.206, 5.589], [7.974, 6.038, 11.996], [8.765, 9.824, 6.522], [5.03, 0.634, 8.531], [2.208, 0.648, 5.765], [3.459, 0.02, 11.067], [6.252, 1.499, 12.622], [5.651, 7.201, 9.26], [8.715, 0.294, 12.238], [8.357, 1.578, 10.052], [8.962, 6.721, 6.713], [4.092, 9.329, 11.922], [8.94, 5.704, 7.993], [10.147, 10.12, 5.678], [5.519, 8.575, 11.881], [7.987, 1.631, 8.508], [7.657, 6.452, 5.742], [0.04, 3.918, 9.15], [5.44, 9.821, 7.64], [5.764, 9.775, 6.033], [8.961, 4.293, 8.789], [7.744, 0.625, 14.554], [7.306, 0.31, 13.04], [1.338, 1.67, 9.155], [3.611, 1.467, 6.114], [2.461, 5.691, 5.601], [4.068, 6.383, 13.497], [8.666, 0.412, 7.712], [0.809, 3.751, 15.292], [1.766, 6.825, 7.848], [1.094, 0.045, 9.236], [6.324, 6.992, 7.787], [8.045, 4.34, 10.111], [1.978, 5.244, 11.477], [6.371, 1.542, 8.581], [6.106, 6.777, 6.181], [4.65, 3.167, 17.438], [8.414, 3.063, 7.859], [5.112, 5.533, 5.778], [2.251, 9.942, 10.188], [1.471, 6.856, 6.239], [5.931, 5.838, 10.119], [10.225, 10.272, 10.058], [4.819, 0.511, 5.437], [5.127, 7.177, 12.586], [8.879, 8.308, 7.118], [6.158, 4.091, 12.089], [3.632, 4.993, 7.824], [3.628, 3.132, 5.792], [3.08, 1.216, 12.142], [10.48, 2.097, 11.322], [9.464, 0.878, 10.967], [2.108, 2.652, 14.892], [1.202, 9.896, 6.184], [1.726, 8.403, 5.704], [7.001, 5.085, 11.101], [1.096, 9.805, 7.788], [4.09, 7.516, 8.868], [7.354, 10.024, 5.705], [9.697, 8.052, 11.885], [0.53, 5.745, 12.06], [0.814, 2.87, 10.145], [10.402, 6.494, 5.971], [4.132, 9.329, 24.129], [9.389, 9.324, 24.141], [5.279, 0.576, 24.563], [0.498, 3.92, 19.201], [1.722, 4.063, 20.89], [0.353, 2.324, 22.744], [5.174, 3.102, 14.531], [5.605, 5.828, 22.744], [5.275, 4.079, 24.558], [2.904, 0.614, 16.978], [4.128, 5.826, 24.128], [8.135, 2.325, 22.558], [6.104, 0.635, 18.841], [1.47, 0.576, 23.026], [4.296, 3.984, 20.278], [9.531, 0.428, 17.271], [1.729, 7.434, 17.016], [3.001, 5.756, 20.316], [0.356, 9.326, 22.746], [8.13, 5.828, 22.557], [8.128, 0.057, 18.661], [6.973, 4.219, 20.826], [9.461, 0.374, 20.907], [1.465, 7.575, 23.022], [2.8, 2.655, 17.023], [3.223, 2.282, 20.52], [4.554, 6.228, 19.029], [2.839, 0.581, 24.501], [0.594, 7.251, 18.76], [0.032, 7.571, 24.556], [8.372, 5.887, 20.431], [5.275, 7.577, 24.559], [5.078, 5.636, 14.552], [2.151, 2.564, 18.855], [8.093, 0.577, 24.519], [5.849, 7.45, 18.026], [4.13, 2.326, 24.13], [1.119, 5.31, 14.971], [2.878, 5.823, 22.539], [4.39, 8.59, 16.893], [1.466, 4.074, 23.023], [2.884, 9.337, 22.541], [0.42, 9.875, 18.504], [5.61, 9.329, 22.749], [5.85, 4.31, 19.005], [7.684, 3.185, 14.059], [2.835, 4.078, 24.497], [9.387, 2.322, 24.14], [0.35, 5.823, 22.74], [6.222, 9.033, 19.105], [8.09, 7.577, 24.514], [6.72, 4.077, 23.04], [0.032, 4.073, 24.558], [8.295, 2.115, 16.686], [2.882, 2.324, 22.54], [9.212, 7.062, 14.311], [2.836, 7.578, 24.491], [1.714, 0.784, 20.855], [8.014, 9.246, 20.43], [1.845, 5.454, 18.741], [9.384, 5.822, 24.14], [6.902, 0.604, 20.888], [8.089, 4.076, 24.514], [8.139, 9.334, 22.558], [8.334, 2.222, 20.45], [0.036, 0.574, 24.561], [9.931, 5.635, 19.087], [6.724, 0.578, 23.043], [7.124, 7.507, 21.016], [5.609, 2.327, 22.75], [6.72, 7.578, 23.041], [3.324, 4.89, 16.282], [8.761, 2.065, 15.081], [9.534, 6.67, 12.592], [3.098, 7.209, 14.522], [10.174, 1.104, 15.49], [6.924, 2.522, 18.963], [1.722, 7.339, 20.527], [5.022, 4.41, 15.782], [9.475, 3.854, 20.595], [6.598, 9.378, 12.77], [4.183, 10.179, 16.312], [0.879, 3.541, 16.925], [5.572, 0.44, 16.849], [9.642, 6.981, 17.061], [9.97, 3.396, 14.557], [8.719, 7.695, 15.925], [6.174, 4.972, 16.824], [7.118, 5.958, 18.866], [4.417, 1.012, 19.725], [3.894, 0.13, 14.603], [10.095, 1.919, 18.976], [2.596, 1.095, 13.838], [3.14, 5.394, 12.617], [1.371, 0.141, 13.797], [9.417, 7.913, 19.915], [0.353, 0.476, 19.859], [2.265, 6.34, 15.824], [7.058, 7.551, 16.404]]}, "structure_after_r2SCAN": {"cell_angstrom": [10.5, 10.5, 30.0], "elements": "O O O Si O Si O Si O O O Si Si O Si O Si O O Si O O O Si Si O O O Si Si O Si O Si O Si O Si O Si O O Si O Si O O O O Si O O O O O O O O O O Si O Si O Si O O O O O Si O Hf Hf O Hf O O O O O O Hf O Hf Hf O Hf O Hf O O O O O Hf Hf Hf O O Hf O Hf O O O O Hf Hf O O O Hf O O O Hf O O Hf O O O Hf O O O O O O Hf O Hf O O O Hf O O Hf O O Hf O V V O O O O V O O V O O O O V O O O O O V O O O Ge Ge O", "tags": "111010011010001111101001000000111001010101100100101101010011110010001110222112122122121111221112111212121121212122121122212221212111212212121221111111111111111111111111111", "positions_angstrom": [[2.53, 5.973, 10.153], [2.024, 3.579, 10.879], [4.619, 0.445, 10.049], [3.048, 6.274, 8.669], [6.146, 8.298, 10.303], [3.704, 4.766, 6.204], [3.866, 1.414, 7.714], [6.502, 2.835, 13.182], [9.292, 9.01, 15.973], [5.513, 8.206, 5.589], [8.033, 6.05, 11.901], [8.765, 9.824, 6.522], [5.03, 0.634, 8.531], [2.208, 0.648, 5.765], [3.502, -0.121, 11.038], [6.382, 1.367, 12.478], [5.653, 7.155, 9.248], [8.813, 0.204, 12.228], [8.368, 1.54, 10.051], [8.962, 6.721, 6.713], [4.134, 9.143, 11.828], [8.94, 5.704, 7.993], [10.147, 10.12, 5.678], [5.594, 8.455, 11.835], [7.987, 1.631, 8.508], [7.657, 6.452, 5.742], [0.04, 3.918, 9.15], [5.44, 9.821, 7.64], [5.764, 9.775, 6.033], [8.961, 4.293, 8.789], [7.767, 0.461, 14.52], [7.382, 0.175, 12.988], [1.328, 1.63, 9.105], [3.611, 1.467, 6.114], [2.461, 5.691, 5.601], [4.231, 6.175, 13.408], [8.666, 0.412, 7.712], [1.052, 3.42, 15.204], [1.766, 6.825, 7.848], [1.105, 0.013, 9.232], [6.324, 6.992, 7.787], [8.057, 4.294, 10.101], [2.084, 5.104, 11.426], [6.371, 1.542, 8.581], [6.106, 6.777, 6.181], [4.953, 2.864, 17.298], [8.414, 3.063, 7.859], [5.112, 5.533, 5.778], [2.262, 9.885, 10.166], [1.471, 6.856, 6.239], [5.93, 5.78, 10.102], [10.244, 10.232, 10.049], [4.819, 0.511, 5.437], [5.254, 7.036, 12.526], [8.879, 8.308, 7.118], [6.264, 4.017, 12.073], [3.632, 4.993, 7.824], [3.628, 3.132, 5.792], [3.155, 1.016, 12.177], [10.505, 2.075, 11.281], [9.493, 0.846, 10.946], [2.344, 2.329, 14.802], [1.202, 9.896, 6.184], [1.726, 8.403, 5.704], [7.031, 5.059, 11.08], [1.096, 9.805, 7.788], [4.09, 7.516, 8.868], [7.354, 10.024, 5.705], [9.927, 7.946, 11.968], [0.622, 5.539, 12.017], [0.831, 2.834, 10.092], [10.402, 6.494, 5.971], [4.473, 8.856, 23.963], [9.73, 8.851, 23.975], [5.619, 0.103, 24.397], [0.803, 3.5, 19.055], [2.043, 3.6, 20.732], [0.693, 1.851, 22.578], [5.389, 2.858, 14.433], [5.945, 5.355, 22.578], [5.616, 3.606, 24.392], [3.206, 0.305, 16.723], [4.469, 5.352, 23.962], [8.475, 1.851, 22.392], [6.411, 0.186, 18.709], [1.81, 0.103, 22.86], [4.611, 3.527, 20.122], [9.815, 0.075, 17.086], [2.031, 7.102, 16.966], [3.32, 5.294, 20.178], [0.696, 8.853, 22.58], [8.471, 5.355, 22.391], [8.455, -0.324, 18.484], [7.292, 3.777, 20.663], [9.787, -0.073, 20.734], [1.805, 7.102, 22.856], [3.115, 2.34, 16.885], [3.535, 1.826, 20.354], [4.859, 5.797, 18.904], [3.179, 0.108, 24.335], [0.909, 6.834, 18.675], [0.372, 7.097, 24.39], [8.677, 5.43, 20.274], [5.615, 7.103, 24.393], [5.263, 5.399, 14.423], [2.469, 2.144, 18.692], [8.434, 0.103, 24.353], [6.131, 7.02, 17.899], [4.47, 1.852, 23.964], [1.363, 4.983, 14.91], [3.218, 5.35, 22.373], [4.7, 8.244, 16.769], [1.807, 3.601, 22.857], [3.224, 8.864, 22.375], [0.718, 9.484, 18.275], [5.95, 8.856, 22.583], [6.158, 3.882, 18.856], [7.918, 2.982, 13.894], [3.176, 3.604, 24.331], [9.727, 1.849, 23.974], [0.69, 5.35, 22.574], [6.585, 8.595, 18.944], [8.43, 7.104, 24.348], [7.061, 3.604, 22.874], [0.372, 3.6, 24.392], [8.627, 1.87, 16.596], [3.223, 1.851, 22.374], [9.45, 6.668, 14.253], [3.176, 7.105, 24.325], [2.028, 0.328, 20.671], [8.344, 8.792, 20.276], [2.163, 5.027, 18.603], [9.725, 5.349, 23.974], [7.227, 0.145, 20.722], [8.429, 3.602, 24.348], [8.479, 8.861, 22.392], [8.655, 1.763, 20.28], [0.377, 0.1, 24.395], [10.24, 5.213, 18.938], [7.065, 0.104, 22.877], [7.444, 7.052, 20.847], [5.95, 1.853, 22.584], [7.06, 7.104, 22.875], [3.587, 4.605, 16.199], [8.956, 1.812, 14.965], [9.664, 6.502, 12.512], [3.275, 6.963, 14.462], [10.3, 0.732, 15.226], [7.204, 2.075, 18.824], [2.046, 6.878, 20.431], [5.269, 4.167, 15.649], [9.78, 3.406, 20.432], [6.67, 9.251, 12.72], [4.516, 9.825, 16.153], [1.133, 3.161, 16.822], [5.877, 0.108, 16.715], [9.929, 6.721, 16.999], [10.205, 3.098, 14.464], [8.979, 7.355, 15.839], [6.46, 4.683, 16.657], [7.423, 5.532, 18.715], [4.697, 0.539, 19.539], [4.322, -0.22, 14.434], [10.421, 1.495, 18.816], [2.889, 0.728, 13.888], [3.285, 5.212, 12.521], [1.738, -0.322, 13.925], [9.768, 7.497, 19.805], [0.666, 0.038, 19.668], [2.504, 6.023, 15.744], [7.327, 7.171, 16.278]]}, "run_times": ["melt and quench of 2 cells with the learned potential PET-MAD, 64 runs (171 atoms): 2,425 to 5,981 s each on 4 vCPUs (AMD EPYC, Intel Xeon).", "r²SCAN relaxation, 128 runs (171 atoms): 120 to 1,253 s each on 16 vCPUs (AMD EPYC, Intel Xeon).", "HSE06 single point, 4 runs (171 atoms): 640 to 1,909 s each on 16 vCPUs (AMD EPYC, Intel Xeon)."]}